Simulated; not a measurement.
{"formula": "MgGa2GeN4", "space_group": "I-42m", "property": "point defect", "of": {"defect": "Mg vacancy"}, "method": {"name": "DD-RSH-CAM supercell at one k-point, with the atoms held where r²SCAN left them after a search in PBEsol, and corrected for its size", "program": "VASP 6.6.1, with our DFT code for the band gap and the permittivities, and pydefect 0.10.1 for the correction", "known_error": "This sort of defect wasn't checked systematically, but donors' levels deeper than 0.1 eV were 0.4 eV from measured ones on average, and anion vacancies' 0.2 eV."}, "notes": ["Charges from +4 to −2 were calculated, in a supercell of 80 atoms whose images lie 9.9 Å apart. There, at one mean-value k-point, away from Γ, VASP relaxed 40 defect structures with PBEsol, and then, with r²SCAN, the best at each charge that the defect held. A relaxation stops, often at its first step in the second functional, once it is predicted to gain under 4 meV more in the first or 8 meV in the second, and that gain is counted. One that runs out of steps may have up to 50 meV left. The size correction (after Kumagai and Oba) uses a static permittivity of 9.1 to 9.7 by axis.", "At a charge of 0 or above, the vacancy's holes can bond the anions around it in many ways. So further starting structures brought those anions together, or moved one towards the empty site. The most promising new structures, if any, were also relaxed in r²SCAN, and count where it finds them clearly lower. A still lower one isn't ruled out.", "The remaining notes are on the crystal's structure and ground state.", "The gap in r²SCAN is typically 20 to 30% too narrow, by our tests."], "caution": "Some of these results are doubtful; see the notes after them.", "structure": {"cell": {"a": 4.574, "c": 8.815}, "sites": [["Mg", "2a", 0, 0, 0], ["Ga", "4d", 0, 0.5, 0.25], ["Ge", "2b", 0, 0, 0.5], ["N", "8i", 0.2319, 0.2319, 0.3742]], "relaxed_in": "r²SCAN", "starting_structure": "a calculated one from the Alexandria database"}, "values": {"host_band_gap_eV": 3.94, "stable_charges": null, "transition_levels": [{"charges": "+4/+2", "above_valence_band_eV": null, "below_conduction_band_eV": null}, {"charges": "+2/-1", "above_valence_band_eV": null, "below_conduction_band_eV": null}, {"charges": "-1/-2", "above_valence_band_eV": 2.42, "below_conduction_band_eV": 1.53}]}, "ground_state": {"method": "r²SCAN", "program": "our DFT code", "energy_above_hull_meV_per_atom": 24, "magnetic_order": "none"}, "notes_on_the_results": {"notes": ["VASP then ran DD-RSH-CAM on five of the defect's structures and on the perfect cell, with the atoms held. Those are the states that were stable in r²SCAN or might become so, and the hybrid hasn't tested any other charge. The valence-band top is the perfect cell's highest level, moved by r²SCAN's step from its k-point to the true top, and the gap of 3.9 eV is DD-RSH-CAM's by our DFT code. DD-RSH-CAM's share of exact exchange falls from 100% at short range to 20% at long range, which is the inverse of the crystal's electronic permittivity, and is half way between at 0.3 Å.", "As the Fermi level rises through the gap, the defect's charge seems to go from +4 to +2, then −1, then −2. (+4/+2) isn't settled: at a charge of +3, no state was found that holds its electron, but with a calculated band mass of 0.21 free-electron masses that would be bound too tightly for a hydrogen-like model. Whatever that state's energy, the charges +4 and +2 cross 0.64 eV above the valence-band top and 3.31 eV below the conduction-band bottom. The charge of +2 may not be stable at all, since the state at a charge of +3 may lie lower. (+2/−1) isn't settled: at a charge of 0, a further hole may well be held like the one before it, but this method can't show by how much. The charge of +2 may not be stable at all, since the state at a charge of 0 may lie lower. (−1/−2) lies 2.42 eV above the valence-band top and 1.53 eV below the conduction-band bottom.", "Counting from the valence-band top, the study from r²SCAN's energies, in HSE06's gap of 3.4 eV, has (+4/+2) unsettled at 0.28 eV; (+2/−1) unsettled at 0.59 eV; (−1/−2) at 1.98 eV. That puts (−1/−2) 1.45 eV below HSE06's conduction-band bottom. That study's energy at a charge of −1 isn't plain r²SCAN's, whose self-interaction tends to spread a carrier. The trapped hole's energy is taken from its orbital, as calculated in the same structure without that carrier. Not all of that study's levels are settled.", "At a charge of −2, its 4 nearest N (at first 2.06 Å away) move about 0.1 Å outwards. At a charge of −1, with one unpaired electron and 74% of the atoms' spin on one N, its 4 nearest N (at first 2.06 Å away) move about 0.1 Å outwards. At a charge of +2, one N atom nearby moves 1.1 Å, and then has 1 N at 1.24 Å, while one other N atom moves 1.1 Å. At a charge of +4, one N atom nearby moves 2.2 Å, into the empty site, and then has 3 N at 1.52 to 1.59 Å.", "At a charge of +2, DD-RSH-CAM leaves a force of 1.3 eV/Å, net of any in the perfect cell, on an atom, so that state might gain up to some tenths of an eV by relaxing. With self-interaction taken out, the study in r²SCAN traps a hole 1.98 eV from the valence-band top, at a charge of −1. Methods can differ by half an eV or more on such a carrier, even on one structure.", "These further numbers aren't settled. By DD-RSH-CAM's own states, at +4, +2, −1 and −2, (+2/−1) lies 1.12 eV above the valence-band top.", "At a charge of +4 it has in effect become N on Mg's site beside a vacancy of N. No barrier to that change was calculated, so a plain vacancy may persist, with other levels. Only the nearest neighbours are listed, so longer bonds may be left out.", "The study in r²SCAN has these doubts, which the hybrid hasn't tested. With the Fermi level at the valence-band top, Ga on Mg's site and a distant vacancy of Ga together cost 1.3 eV less, so there this vacancy may turn into such a pair."]}, "run_times": {"this_property": ["Our DFT code, r²SCAN DFPT permittivity and Born charges with their ground state (8 atoms, 147 k-points, further k-points of its own for the field's response): 25 s on 4 vCPUs (AMD EPYC).", "Our DFT code, RPA@r²SCAN dielectric matrix at one q-point with its ground state (8 atoms, 9 k-points, 828 empty bands, 150 eV screening cutoff): 22 s on 4 vCPUs (AMD EPYC).", "Our DFT code, DD-RSH-CAM single point (8 atoms, 5×5×5 k-mesh): 19 s on 16 vCPUs (AMD EPYC).", "Our DFT code, DD-RSH-CAM's screened stand-in single point with band energies (8 atoms, 5×5×5 k-mesh, bands at 1 k-point): 36 s on 16 vCPUs (AMD EPYC).", "Our DFT code, r²SCAN single point (8 atoms, 5×5×5 k-mesh): 6 s on 4 vCPUs (AMD EPYC).", "Our DFT code, HSE06 single point with band energies (8 atoms, 5×5×5 k-mesh, bands at 1 k-point): 22 s on 16 vCPUs (AMD EPYC).", "Our DFT code, r²SCAN single point with band energies (8 atoms, 245 k-points, bands at 4 k-points): 7 s on 4 vCPUs (AMD EPYC).", "Our DFT code, r²SCAN DFPT Γ-point phonons, permittivity and Born charges with their ground state (8 atoms, 147 k-points, further k-points of its own for the field's response): 18 s on 16 vCPUs (AMD EPYC).", "pydefect, finite-size charge corrections, 55 runs: 2 to 5 s each on 4 vCPUs (AMD EPYC), summing to 2.3 min.", "Its runs, timed or not, include those on the perfect crystal, and the semilocal search for the defect's structures."]}}